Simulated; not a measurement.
{"formula": "Mg2Zn3SeS4", "space_group": "I-4m2", "property": "point defect", "of": {"defect": "F on Se's site"}, "method": {"name": "r²SCAN supercell at one k-point, searched from several starting structures in PBEsol, corrected for its size, and set against HSE06's band edges", "program": "VASP 6.6.1, with our DFT code for the band edges and the permittivity, and pydefect 0.10.1 for the correction"}, "notes": ["Charges from +1 to −1 were calculated, in a supercell of 90 atoms whose images lie 11.7 Å apart. There, at one mean-value k-point, away from Γ, VASP relaxed twelve defect structures with PBEsol, and then, with r²SCAN, the best at each charge that the defect held. A relaxation stops, often at its first step in the second functional, once it is predicted to gain under 4 meV more in the first or 8 meV in the second, and that gain is counted. One that runs out of steps may have up to 50 meV left. The size correction (after Kumagai and Oba) uses a static permittivity of 7.5 to 7.9 by axis.", "The remaining notes are on the crystal's structure and ground state.", "The gap in r²SCAN is typically 20 to 30% too narrow, by our tests."], "caution": "Some of these results are doubtful; see the notes after them.", "values": {"host_band_gap_eV": 3.53, "stable_charges": [1, 0, -1], "transition_levels": [{"charges": "+1/0", "above_valence_band_eV": 2.56, "below_conduction_band_eV": 0.97}, {"charges": "0/-1", "above_valence_band_eV": 3.21, "below_conduction_band_eV": 0.32}], "formation_energy_with_fermi_level_at_valence_band_top_eV": {"+1": -0.64, "0": 1.92, "-1": 5.13}, "formation_energy_with_fermi_level_in_mid_gap_eV": 1.12, "growth_for_these_energies": {"favours_the_defect": "most", "chemical_potentials_from_elements_at_0_K_eV": {"F": -5.06, "Se": -1.7}, "in_equilibrium_with": ["the phases into which the crystal would decompose, in its place", "elemental Zn", "solid MgS from the Materials Project", "solid ZnS from the Materials Project", "solid ZnSe from the Materials Project", "solid MgF₂ from the Materials Project"]}, "unpaired_electrons": {"+1": 0, "0": 1, "-1": 0}, "capture_of_a_carrier": {"charge_before": 0, "captures": "hole", "zero_phonon_line_eV": 2.56, "relaxation_energy_eV": 1.13, "mean_phonon_energy_meV": 29, "huang_rhys_factor": 38.8, "classical_barrier_to_nonradiative_capture_eV": 0.45, "emission_peak_if_radiative_eV": 1.43, "emission_width_at_300_K_eV": 0.6}}, "structure": {"cell": {"a": 3.917, "c": 27.898}, "sites": [["Mg", "4e", 0, 0, 0.1925], ["Zn", "2a", 0, 0, 0], ["Zn", "4e", 0, 0, 0.4066], ["Se", "2c", 0, 0.5, 0.25], ["S", "4f", 0, 0.5, 0.0467], ["S", "4f", 0, 0.5, 0.6403]], "relaxed_in": "r²SCAN", "starting_structure": "a calculated one, made by putting other elements into a structure from the Materials Project or the Crystallography Open Database and relaxing it with the learned potential PET-OMat"}, "ground_state": {"method": "r²SCAN", "program": "our DFT code", "energy_above_hull_meV_per_atom": 41, "magnetic_order": "none"}, "notes_on_the_results": {"notes": ["Aligned by the mean electrostatic potential, HSE06's valence-band top lies 0.45 eV below r²SCAN's, and its conduction-band bottom 0.12 eV above r²SCAN's, whose gap is 2.96 eV with the supercell's settings. Unless it is said below, a deep level stays put while those edges move, so its depth changes by that edge's shift.", "At a charge of +1, it has 2 Mg at 1.93 Å, where Se had 4 Mg at 2.53 Å (of which 2 Mg are now 3.45 to 3.50 Å away), and lies 0.8 Å off the site. At a charge of 0, with one unpaired electron and 42% of the atoms' spin on two Mg, it has 2 Mg at 1.90 Å, where Se had 4 Mg at 2.53 Å (of which 2 Mg are now 3.18 to 3.21 Å away), and lies 1.1 Å off the site. At a charge of −1, it has 2 Mg at 1.86 Å, where Se had 4 Mg at 2.53 Å (of which 2 Mg are now 3.26 to 3.32 Å away), and lies 1.4 Å off the site.", "These energies put the crystal 41 meV per atom above its competing phases of other formulas, so it is taken as level with them, which narrows the chemical potentials' range or fixes them.", "At a charge of 0 the defect can capture a hole from the valence-band top, which frees 2.56 eV. The atoms then move, by 4.8 amu^½ Å in mass-weighted distance, and give 1.13 eV to phonons, so the emission peaks at 1.43 eV. Of that relaxation, 0.13 eV is the correction for the cell's size, mostly for the ions' polarisation beyond it. The motion and its forces are only those within the cell. By the forces that set off that motion, the phonons' mean energy is 29 meV, and so the Huang–Rhys factor is 39. That makes the band 0.43 eV wide at half its height in the cold, and 0.60 eV at 300 K. The two states' parabolas cross 0.45 eV up, which is the classical barrier to capture without light. Any error in HSE06's gap passes into these energies. Stiff modes rule the phonons' mean energy, so the Huang–Rhys factor is a lower bound. In our tests in GaN, this method's emission peaks were 0.15 to 0.9 eV too low.", "F₂ is taken as no richer than at 1000 K and 1 bar, and all else is at 0 K. With the Fermi level less than 0.64 eV above the valence-band top its energy is below zero, so it would form until it had pushed the Fermi level back.", "Only the nearest neighbours are listed, so longer bonds may be left out. HSE06 often makes so wide a gap too narrow, by a few tenths of an eV or, in the widest, by over 2 eV, so levels may lie further from one edge or both than is given, and one just inside the true gap may be missed. The edges' error also passes into the formation energies of charged states, and of those with a shallow or localised carrier."], "on_the_method": {"known_error": "Twenty donors' levels were 0.15 eV from measured ones on average, but the seven deeper than 0.1 eV were 0.4 off and the worst 1.4; formation energies were 0.5 eV off for Schottky and Frenkel pairs, nearly all in halides, and a like calculation of neutral oxygen vacancies was 0.8 eV off."}}, "run_times": {"this_property": ["Our DFT code, r²SCAN single point (10 atoms, 49 k-points): 7 s on 4 vCPUs (AMD EPYC).", "Our DFT code, HSE06 single point with band energies (10 atoms, 49 k-points, bands at 2 k-points): 62 s on 16 vCPUs (AMD EPYC).", "Our DFT code, r²SCAN single point with band energies (10 atoms, 144 k-points, bands at 4 k-points): 10 s on 4 vCPUs (AMD EPYC).", "Our DFT code, r²SCAN DFPT Γ-point phonons, permittivity and Born charges with their ground state (10 atoms, 81 k-points, further k-points of its own for the field's response): 51 s on 4 vCPUs (AMD EPYC 9R45).", "pydefect, finite-size charge corrections, 12 runs: 2 to 3 s each on 4 vCPUs (AMD EPYC), summing to 28 s.", "Its runs, timed or not, include those on the perfect crystal, and any on an element, but not those behind its hull of competing phases."]}}